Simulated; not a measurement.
{"formula": "Cs2PdBr3Cl", "space_group": "Amm2", "property": "effective masses", "method": {"name": "r²SCAN+rVV10 without spin–orbit coupling or phonons, as the bare bands' conductivity masses, averaged over each edge's carriers at 300 K", "program": "The DFT code and BoltzTraP2 26.3.1"}, "notes": ["A carrier's mass is the harmonic mean over directions.", "The distance to the next band is the least at one k-point, among the states within 0.1 eV of the edge.", "A density-of-states mass gives the effective density of states at 300 K, and can lie under the conductivity mass where a band isn't parabolic.", "Coordinates of k are in the reciprocal axes of the conventional cell.", "The remaining notes are on the crystal's structure and ground state.", "In our tests on compounds of Rh, Ir, Pd, Pt or Au with oxygen or a halogen, the gap in r²SCAN+rVV10 was typically 30 to 50% narrower than HSE06's, which may itself be too wide."], "caution": "Some of these results are doubtful; see the notes after them.", "structure": {"cell": {"a": 4.757, "b": 10.505, "c": 11.021}, "sites": [["Cs", "4d", 0, 0.2396, 0], ["Pd", "2b", 0.5, 0, 0.2508], ["Br", "2b", 0.5, 0, 0.4726], ["Br", "4e", 0.5, 0.2343, 0.2503], ["Cl", "2b", 0.5, 0, 0.0389]], "relaxed_in": "r²SCAN+rVV10", "starting_structure": "a calculated one from the Open Quantum Materials Database"}, "values": {"electron_mass_mₑ": 1.2, "electron_masses_by_direction_mₑ": {"along b": 0.73, "along c": 0.84, "along a": 32}, "electron_density_of_states_mass_mₑ": 2.2, "effective_density_of_conduction_states_at_300_K_per_cm3": 8e+19, "conduction_bottom_at": "zone-boundary point k = (0, 0, 1)", "distance_to_the_next_conduction_band_eV": 3.55, "hole_mass_mₑ": 8.9, "hole_masses_by_direction_mₑ": {"along a": 4.3, "along c": 18, "along b": 20}, "hole_density_of_states_mass_mₑ": 6.7, "effective_density_of_valence_states_at_300_K_per_cm3": 4.3e+20, "valence_top_at": "zone-boundary point k = (0, 0, 1)", "distance_to_the_next_valence_band_eV": 0.03}, "ground_state": {"method": "r²SCAN+rVV10", "program": "dft", "energy_above_hull_meV_per_atom": 20, "magnetic_order": "none"}, "notes_on_the_results": {"on_the_method": {"known_error": "We have no test on bands as narrow as its holes', whose masses depend strongly on the functional, and whose real carriers often hop as small polarons."}}, "run_times": {"this_property": ["r²SCAN+rVV10 single point with band energies (7 atoms, 45 k-points, bands at 46 k-points): 27 s on 4 vCPUs (Intel Xeon).", "r²SCAN+rVV10 single point with band energies, 4 runs (7 atoms, 45 k-points): from 14 s (bands at 203 k-points) to 39 s (bands at 320 k-points) on 16 vCPUs (Intel Xeon), summing to 90 s.", "BoltzTraP2, band interpolation and Boltzmann transport (7 atoms, 6 bands, 465 irreducible k-points): 6 s on 4 vCPUs (AMD EPYC).", "Together these used 26 vCPU-minutes."]}}